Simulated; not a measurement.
{"step": "BN* → B* + N*", "face": "Ru(10-15)", "about": "Part of a survey of atoms and small clusters of C, B, Si and P, some with N or O, which a precursor or co-reactant might leave in the thermal atomic layer deposition of Ru on itself. The slab was cut from the crystal at rev-vdW-DF2's lattice (a = 2.711, c = 4.276 Å), and is 7.2 Å thick, with its lowest 50% of atoms held. It has narrow (0001) terraces, between steps of both close-packed sorts. In rev-vdW-DF2's tests of this slab with Cl, CO and an adatom, a finer k-mesh than the energies' moved an energy of adsorption by up to 0.01 eV (0.6%), a wider cell (where the site was the same) by 0.01 eV (0.6%), and more held layers by 0.13 eV (7.0%), where the percentages are of those energies' mean size.", "method": "Plane-wave PAW DFT in our DFT code. rev-vdW-DF2 made the structures and vibrations, from starts that learned potentials proposed, and r²SCAN+rVV10, optB88-vdW and RPBE are single points on those structures. optB88-vdW is close kin to rev-vdW-DF2, so their agreement shows little, and RPBE has no dispersion, so it binds large fragments too weakly. A star marks what is adsorbed. Each fragment is alone in its cell on a clean face, where a film that grows is crowded and rough. Energies are electronic, with no zero-point energy unless they say so. The slab is Ru80, with its lowest 40 atoms held, in a cell of 1.35 nm² by 22.5 Å, with a dipole correction. Its k-mesh is 2×2 shifted for structures and 3×3 for energies, which are extrapolated from a Gaussian smearing of 0.2 eV. Each energy had a search for lower electronic states. rev-vdW-DF2's also tested for a magnet, and the other methods have spin only where it found one. Wavenumbers are with the slab held still, so by the reduced mass the stretch of a bond to one of its atoms is too low, by up to about half where that atom is much the lighter. Reactants and products are each at their lowest found, and apart, from runs that aren't among those timed here. Atoms count as bonded within 1.22 times the sum of their covalent radii plus 0.1 Å, and hollows of different stacking aren't told apart.", "search": "The learned potential PET-MAD began 18 scans and 40 guesses with the bonds half made, and refined the lowest, which it also tried at 24 other places. Another learned potential climbed from 32 copies of the lowest tops. DFT tried 4 of the lowest paths, and a lower one may exist. Moves between sites and conformers are taken to be faster than the step. One calculator jumped between all these structures, which is the likely cause of any warning on its trajectory's energy.", "known_errors": ["Against 15 barriers of small molecules on Ru, Rh, Ir and NiAl, derived from measurements (three are those of functionals that match molecular beams, one of them RPBE), the mean absolute error was 0.41 eV (46% of the mean size) in rev-vdW-DF2, 0.50 (55%) in r²SCAN+rVV10, 0.35 (39%) in optB88-vdW and 0.16 (18%) in RPBE. On average rev-vdW-DF2 put the 7 from the gas 0.56 eV (77%) too low, the 5 splittings on the surface 0.29 eV (31%) too low and the 3 recombinations 0.28 eV (22%) too high. In rev-vdW-DF2, 29 differences between them of over 0.2 eV (0.87 on average) were 58% off, and 86% had the right sign. So rev-vdW-DF2 missed our pass mark (0.2 eV and 25%, with differences under 50% off and 85% right in sign). RPBE met it. Trends between faces are barely tested. No measured case had a halogen, a precursor or a large ligand, or was on Mo or a silicide.", "No measured case had B, Si, P, a bare cluster or a C–C scission, and the error in an energy of formation grows with each atom.", "A random 162 steps were searched again on PET-MAD alone, about three times as hard and from another seed. In rev-vdW-DF2 its top was over 0.1 eV lower (about 14% of a typical barrier) in 24, and that much higher in 11. Only 10 of the lower ones were converged saddles that lead to the products, and those were at most 0.5 eV lower.", "As a test of the program alone, VASP made r²SCAN+rVV10 single points on the same structures for 1099 steps of smaller fragments without spin. Its barriers differed from our DFT code's by a mean 0.004 eV (0.6% of their mean size), and by at most 0.03."], "outcome": "The top is a saddle that was converged on DFT's forces, with a negative curvature along its mode. DFT relaxations from its two sides gave the structures before and after it. Those could stop at 0.05 eV/Å, so either may be a shelf and no true minimum.", "top_above_the_reactants_eV": {"rev-vdW-DF2": 1.5, "r²SCAN+rVV10": 1.54, "optB88-vdW": 1.51, "RPBE": 1.43, "range": "0.11 eV, 7% of their mean size (0.04 eV without RPBE)"}, "reaction_energy_eV": {"rev-vdW-DF2": 0.13, "r²SCAN+rVV10": -0.01, "optB88-vdW": 0.2, "RPBE": 0.11, "range": "0.21 eV, 187% of their mean size (0.21 eV without RPBE)", "signs": "too near zero to tell"}, "rates": {"about": "By transition-state theory, at kT/h over the highest in free energy of the top and the two sides, with no tunnelling, diffusion or count of equivalent paths. Where two fragments meet, a constant is per site, and is to be multiplied by both coverages. The adsorbate's atoms vibrate harmonically on a rigid slab, with imaginary modes and those under 50 cm⁻¹ raised to that, which understates the entropy of what is loosely bound.", "°C": [200, 300, 400], "forward": {"rev-vdW-DF2_zero_point_change_to_the_top_eV": -0.04, "rev-vdW-DF2_prefactor_over_the_top_at_300_°C_per_s": "5.5e+12", "log10_rate_constant_per_s": {"rev-vdW-DF2": [-2.9, -0.1, 1.8], "r²SCAN+rVV10": [-3.3, -0.4, 1.5], "optB88-vdW": [-2.9, -0.2, 1.8], "RPBE": [-2.1, 0.5, 2.3], "range": [1.2, 0.9, 0.8], "range_without_RPBE": [0.4, 0.3, 0.3]}}, "backward": {"rev-vdW-DF2_zero_point_change_to_the_top_eV": -0.04, "rev-vdW-DF2_prefactor_over_the_top_at_300_°C_per_s": "1.1e+13", "log10_rate_constant_per_s": {"rev-vdW-DF2": [-1.3, 1.2, 3.0], "r²SCAN+rVV10": [-3.1, -0.3, 1.7], "optB88-vdW": [-0.6, 1.8, 3.5], "RPBE": [-0.7, 1.7, 3.5], "range": [2.5, 2.1, 1.8], "range_without_RPBE": [2.5, 2.1, 1.8]}}}, "in_rev-vdW-DF2": {"apart": {"BN*": "B to 3 Ru; N to 2 Ru", "B*": "B to 4 Ru", "N*": "N to 3 Ru"}, "along_the_path": {"before": {"eV_against_the_top_on_the_structures_mesh": -1.47, "parting_B1–N2_Å": 1.4, "bonded": "B to 3 Ru; N to 2 Ru"}, "top": {"eV_against_the_top_on_the_structures_mesh": 0.0, "parting_B1–N2_Å": 2.32, "bonded": "B to 3 Ru; N to 2 Ru"}, "after": {"eV_against_the_top_on_the_structures_mesh": -1.29, "parting_B1–N2_Å": 2.9, "bonded": "B to 4 Ru; N to 3 Ru"}}, "at_the_top": {"bonds_to_the_slab_Å": {"B1–Ru(s)": [2.03, 2.03, 2.14], "N2–Ru(s)": [1.84, 1.84]}, "bader_charge_e": -0.72, "bader_charges_e": {"B1": 0.09, "N2": -0.8}, "work_function_eV": {"clean": 4.87, "with_it": 5.06}, "d_band_centre_of_the_bonded_atoms_when_clean_eV": -1.45, "largest_move_of_a_slab_atom_Å": 0.16, "wavenumbers_cm-1": "234i 239 445 491 521 575", "structure_Å": "B1 0.00 0.00 -0.08; N2 2.02 0.22 1.05; Ru(s) 0.36 -1.40 -1.50; Ru(s) 0.05 1.45 -1.50; Ru(s) -2.05 -0.22 -0.65; Ru(s) 2.56 -1.18 -0.02; Ru(s) 2.25 1.70 -0.02"}}, "run_times": ["a search for a fragment's poses with the learned potential PET-MAD (82 atoms): 135 s on 16 vCPUs (AMD EPYC).", "a search for a step's saddles with the learned potential PET-MAD (82 atoms): 574 s on 16 vCPUs (Intel Xeon).", "rev-vdW-DF2 search for a saddle and its ends in our DFT code, with the learned potential PET-MAD choosing the steps, 2 runs (82 atoms): 797 to 1,409 s each on 16 vCPUs (AMD EPYC, Intel Xeon).", "rev-vdW-DF2 relaxation of a slab in our DFT code (80 atoms): 45 s on 16 vCPUs (AMD EPYC).", "rev-vdW-DF2 single point on a slab in our DFT code, with a search for lower electronic states, 3 runs (80 to 82 atoms): 29 to 553 s each on 16 vCPUs (AMD EPYC, Intel Xeon).", "r²SCAN+rVV10 single point on a slab in our DFT code, with a search for lower electronic states, 2 runs (80 to 82 atoms): 156 to 347 s each on 16 vCPUs (AMD EPYC, Intel Xeon).", "optB88-vdW single point on a slab in our DFT code, with a search for lower electronic states, 2 runs (80 to 82 atoms): 54 to 61 s each on 16 vCPUs (AMD EPYC).", "RPBE single point on a slab in our DFT code, with a search for lower electronic states, 2 runs (80 to 82 atoms): 37 to 144 s each on 16 vCPUs (AMD EPYC, Intel Xeon).", "searches for saddles and their ends with a learned potential, and not DFT (82 atoms): 15 s on one shared H100.", "rev-vdW-DF2 force constants of an adsorbate by finite differences in our DFT code (82 atoms): 202 s on 16 vCPUs (AMD EPYC)."]}